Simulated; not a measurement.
{"formula": "Ti8WSb2", "space_group": "Immm", "property": "Bader charges", "method": {"name": "r²SCAN, with Bader's analysis of the density", "program": "our DFT code", "known_error": "In our tests on over 100 crystals, our DFT code's and VASP's mean charges of an element differed by 0.01 e in the median, and by about 0.3 e at most, in perchlorates, where our DFT code's match a calculation with all the electrons."}, "notes": ["A Bader charge is not an oxidation state: in a salt it's usually smaller, and in an alloy it also counts how the atoms share the space.", "Our own script averages the atoms' charges, and gives any maximum of the density on a bond between two like atoms of a non-metal or metalloid to those atoms.", "Electrons between the atoms, as in an electride, count as an atom's unless the density has a maximum there.", "The values leave out spin–orbit coupling."], "caution": "The crystal's structure or ground state is in some doubt; see the notes after the results.", "values": {"mean_charges_e": {"Ti": 0.8, "W": -2.57, "Sb": -1.91}, "mean_basin_volumes_Å3": {"Ti": 13.4, "W": 29.5, "Sb": 30.5}}, "structure": {"cell": {"a": 4.661, "b": 6.306, "c": 13.449}, "sites": [["Ti", "4g", 0, 0.2504, 0], ["Ti", "4i", 0, 0, 0.1692], ["Ti", "8l", 0, 0.2394, 0.359], ["W", "2b", 0, 0.5, 0.5], ["Sb", "4j", 0.5, 0, 0.3167]], "relaxed_in": "r²SCAN", "starting_structure": "a calculated one from the Alexandria database"}, "ground_state": {"method": "r²SCAN", "program": "our DFT code", "energy_above_hull_meV_per_atom": 90, "magnetic_order": "antiferromagnetic"}, "notes_on_the_results": {"notes": ["The remaining notes are on the crystal's structure and ground state.", "Only some starts reach its moments, and DFT often gives such a metal moments that the real one lacks, so this one's may not be real."]}, "run_times": {"this_property": ["Our DFT code, r²SCAN single point with Bader charges (11 atoms, 480 k-points, spin-polarised): 1.8 min on 16 vCPUs (AMD EPYC)."]}}